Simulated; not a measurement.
{"property": "the formation energy of a kink in a step, from a kinked vicinal face", "crystal": "fcc Co", "terrace": "(111)", "step": "the B step (close-packed, with a triangular microfacet)", "kinked_faces": "(13 15 7)", "series": ["Kinks in the B step (close-packed, with a triangular microfacet) on fcc Co(111), by the kinks' spacing", "Kinks every 3.5 periods in the B step (close-packed, with a triangular microfacet) between the (111) terraces of fcc crystals, by the crystal"], "method": "Plane-wave PAW DFT in VASP 6.6.1, in r²SCAN+rVV10, PBEsol, RPBE and LDA, with the dataset Co (made for PBE), a cutoff of 400 eV and 0.3 eV of first-order Methfessel–Paxton smearing, from which the energies are extrapolated to none. In rVV10, b is 11.95. PBEsol relaxed the atoms, keeping their symmetry, until no force passed 0.008 eV/Å, with rough real-space projectors and at least 12 k-points in the whole zone. Each method's energy is a single point on that structure, stretched to the method's own bulk lattice, on at least 64 k-points in PBEsol and as dense a mesh in the others. Each slab's energy includes a small correction for the truncation of its Ewald sum. The runs began ferromagnetic, with collinear spins. There is no spin–orbit, zero-point or thermal term. No reconstruction was tried, though some real faces and edges have one.", "definitions": "At a kink a step moves sideways by one row of atoms. Its energy is that of a vicinal face with regularly kinked steps, less that of its terraces, from flat slabs, and less that of the same length of straight step, from a vicinal face with nearly the same terraces' width and thickness. It includes the kinks' interaction at this spacing. The distance between thermal kinks is an estimate for independent single kinks with no vibrational entropy: a × (1 + exp(ε/kT)/2), where a is the spacing of the edge's atoms and ε is the kink's energy. Each slab was cut from the bulk crystal with a centre of inversion, so that its two faces are alike, and no atom is held. Lengths are in Å, and atoms are listed from the outermost in. Neighbours are those within 2.94 Å as cut. An atom's move and the mean change in its distances to them are from the slab as cut. Its d centre is the mean energy of its filled d states, relative to the Fermi level. Its moment is that within its PAW sphere.", "kink_energy_meV": {"r²SCAN+rVV10": 156, "PBEsol": 257, "RPBE": 206, "LDA": 287}, "changes_in_PBEsol's_kink_energy_in_numerical_checks": {"slabs about 9.5 Å thick in place of 12.5": "+7 meV (3%)", "a k-mesh about 1.25 times as coarse each way": "+1 meV (1%)"}, "mean_distance_between_thermal_kinks_nm": {"25 °C": {"r²SCAN+rVV10": 53.0, "PBEsol": 2700.0, "RPBE": 380.0, "LDA": 8600.0}, "200 °C": {"r²SCAN+rVV10": 5.9, "PBEsol": 67.0, "RPBE": 20.0, "LDA": 140.0}, "400 °C": {"r²SCAN+rVV10": 2.0, "PBEsol": 10.0, "RPBE": 4.5, "LDA": 17.0}}, "straight_step's_energy_at_this_thickness_meV_per_period": {"r²SCAN+rVV10": 444, "PBEsol": 463, "RPBE": 375, "LDA": 489}, "in_PBEsol": {"kinked_slabs": [{"kinks'_spacing_ang": 8.6, "terraces'_mean_width_ang": 7.1, "missing_neighbours_per_kink_beyond_the_straight_step's": 1.0, "fall_in_the_kink's_energy_by_relaxation_meV": 30, "face": "(13 15 7)", "atoms": {"Co": 73}, "thickness_in_the_terrace's_layers": 6.3, "cell_ang": [[8.827, 0.0, 0.0], [1.698, 7.146, 0.0], [0.0, 0.0, 23.8]], "upper_face's_atoms_that_lack_neighbours": ["Co at 8.15 5.99 17.68; 6 neighbours; moved by +0.01 -0.04 -0.15; bonds -2.9%; d centre -2.04 eV; 1.88 μB", "Co at 1.68 5.43 17.53; 7 neighbours; moved by -0.02 -0.04 -0.12; bonds -2.3%; d centre -2.00 eV; 1.78 μB", "Co at 4.07 4.86 17.38; 7 neighbours; moved by -0.01 -0.04 -0.11; bonds -2.2%; d centre -2.01 eV; 1.80 μB", "Co at 6.45 4.34 17.25; 8 neighbours; moved by +0.00 +0.00 -0.08; bonds -1.4%; d centre -2.04 eV; 1.75 μB", "Co at 8.83 3.78 17.09; 9 neighbours; moved by +0.00 +0.00 -0.08; bonds -1.4%; d centre -2.11 eV; 1.69 μB", "Co at 2.36 3.22 16.94; 9 neighbours; moved by -0.01 +0.01 -0.06; bonds -1.3%; d centre -2.10 eV; 1.70 μB", "Co at 4.74 2.65 16.78; 9 neighbours; moved by -0.01 +0.00 -0.05; bonds -1.2%; d centre -2.09 eV; 1.70 μB", "Co at 7.12 2.09 16.65; 9 neighbours; moved by -0.01 +0.01 -0.02; bonds -0.7%; d centre -2.10 eV; 1.73 μB", "Co at 0.68 1.52 16.48; 9 neighbours; moved by +0.00 +0.01 -0.03; bonds -0.8%; d centre -2.10 eV; 1.73 μB", "Co at 3.06 0.97 16.32; 9 neighbours; moved by +0.00 +0.02 -0.02; bonds -0.9%; d centre -2.11 eV; 1.73 μB", "Co at 5.43 0.40 16.19; 10 neighbours; moved by +0.00 +0.02 +0.01; bonds -0.5%; d centre -2.14 eV; 1.65 μB", "Co at 9.51 6.99 16.04; 11 neighbours; moved by +0.01 +0.02 +0.03; bonds -0.4%; d centre -2.25 eV; 1.61 μB", "Co at 3.06 6.43 15.89; 11 neighbours; moved by +0.01 +0.02 +0.04; bonds -0.3%; d centre -2.21 eV; 1.61 μB", "Co at 5.44 5.87 15.74; 11 neighbours; moved by +0.01 +0.03 +0.06; bonds -0.2%; d centre -2.24 eV; 1.64 μB"]}], "straight_slab": {"terraces'_width_ang": 7.1, "face": "(221)", "atoms": {"Co": 21}, "thickness_in_the_terrace's_layers": 6.3, "cell_ang": [[2.448, 0.0, 0.0], [0.0, 7.345, 0.0], [0.0, 0.0, 23.5]], "upper_face's_atoms_that_lack_neighbours": ["Co at 0.00 5.68 17.40; 7 neighbours; moved by +0.00 -0.04 -0.12; bonds -2.1%; d centre -1.99 eV; 1.79 μB", "Co at 1.22 3.67 16.88; 9 neighbours; moved by +0.00 +0.00 -0.06; bonds -1.2%; d centre -2.08 eV; 1.70 μB", "Co at 0.00 1.64 16.33; 9 neighbours; moved by +0.00 +0.01 -0.04; bonds -0.9%; d centre -2.10 eV; 1.73 μB", "Co at 1.22 6.96 15.82; 11 neighbours; moved by +0.00 +0.03 +0.03; bonds -0.4%; d centre -2.21 eV; 1.60 μB"]}}, "bulk_lattices_ang": {"r²SCAN+rVV10": {"a": 3.503}, "PBEsol": {"a": 3.462}, "RPBE": {"a": 3.552}, "LDA": {"a": 3.426}}, "bulk_moments_muB": {"r²SCAN+rVV10": 1.88, "PBEsol": 1.62, "RPBE": 1.7, "LDA": 1.53}, "run_times": ["r²SCAN+rVV10 fit of a bulk lattice, in VASP (1 atoms): 258 s on 16 vCPUs (AMD EPYC).", "PBEsol fit of a bulk lattice, in VASP (1 atoms): 46 s on 16 vCPUs (Intel Xeon).", "RPBE fit of a bulk lattice, in VASP (1 atoms): 104 s on 16 vCPUs (AMD EPYC).", "LDA fit of a bulk lattice, in VASP (1 atoms): 99 s on 16 vCPUs (AMD EPYC).", "PBEsol relaxation of a slab, in VASP, 12 runs (4 to 21 atoms): 166 to 1,257 s each on 16 vCPUs (AMD EPYC, Intel Xeon).", "r²SCAN+rVV10 single point of a slab, in VASP, 11 runs (4 to 21 atoms): 410 to 4,065 s each on 16 vCPUs (AMD EPYC, Intel Xeon).", "PBEsol relaxation of a slab, in VASP, 2 runs (55 to 73 atoms): 3,214 to 4,911 s each on 32 vCPUs (AMD EPYC).", "r²SCAN+rVV10 single point of a slab, in VASP (73 atoms): 35,716 s on 32 vCPUs (AMD EPYC).", "PBEsol single point of a slab, in VASP, 13 runs (4 to 21 atoms): 155 to 3,307 s each on 16 vCPUs (AMD EPYC, Intel Xeon).", "PBEsol single point of a slab, in VASP, 3 runs (55 to 73 atoms): 8,364 to 17,378 s each on 32 vCPUs (AMD EPYC).", "RPBE single point of a slab, in VASP, 11 runs (4 to 21 atoms): 95 to 1,761 s each on 16 vCPUs (AMD EPYC, Intel Xeon).", "RPBE single point of a slab, in VASP (73 atoms): 15,794 s on 32 vCPUs (AMD EPYC).", "LDA single point of a slab, in VASP, 11 runs (4 to 21 atoms): 125 to 2,652 s each on 16 vCPUs (AMD EPYC, Intel Xeon).", "LDA single point of a slab, in VASP (73 atoms): 17,784 s on 32 vCPUs (AMD EPYC)."]}